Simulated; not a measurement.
{"series": "C2* → 2 C* on Mo(110)", "what_changes": "the layer that covers the face", "about": "These values are gathered from the members' own records, and the series may have further members that aren't given here. A pair of members is compared in the methods that have both. The methods disagree on it if two put it in opposite orders, each by more than any stated margin, and it's otherwise too close to tell if one is within that margin. Signs are counted likewise. A percentage is null where the mean size is within the margin. Agreement between methods doesn't show that they're right.", "quantities": [{"quantity": "the top above the reactants, in eV", "methods_and_checks": ["Plane-wave PAW DFT. rev-vdW-DF2 made the structures and vibrations, from starts that learned potentials proposed, and r²SCAN+rVV10, optB88-vdW and RPBE are single points on those structures. optB88-vdW is close kin to rev-vdW-DF2, so their agreement shows little. RPBE has no dispersion, so it binds large fragments too weakly, to the slab and to each other. A star marks what is adsorbed. Energies are electronic, with no zero-point energy unless they say so. PET-MAD ran with D3 dispersion. A covered cell keeps its whole layer, and no barrier to getting through that is counted. Against 15 barriers of small molecules on Ru, Rh, Ir and NiAl, derived from measurements (three are those of functionals that match molecular beams, one of them RPBE), the mean absolute error was 0.41 eV (46% of the mean size) in rev-vdW-DF2, 0.50 (55%) in r²SCAN+rVV10, 0.35 (39%) in optB88-vdW and 0.16 (18%) in RPBE. On average rev-vdW-DF2 put the 7 from the gas 0.56 eV (77%) too low, the 5 splittings on the surface 0.29 eV (31%) too low and the 3 recombinations 0.28 eV (22%) too high. In rev-vdW-DF2, 29 differences between them of over 0.2 eV (0.87 on average) were 58% off, and 86% had the right sign. So rev-vdW-DF2 missed our pass mark (0.2 eV and 25%, with differences under 50% off and 85% right in sign). RPBE met it. Trends between faces are barely tested. No measured case had a halogen, a precursor or a large ligand, or was on Mo or a silicide. That check is of clean faces. Among spectators only two values were checked, water's binding among O on Ru and CO's barrier to burning among O on Rh (with 0.44 of a layer, against the measured 0.5), and the mean absolute error was 0.18 eV (20% of the mean size) in rev-vdW-DF2, 0.33 (37%) in r²SCAN+rVV10, 0.18 (21%) in optB88-vdW and 0.27 (30%) in RPBE. These are too few for a pass."], "members": [{"member": "none", "rev-vdW-DF2": 1.78, "r²SCAN+rVV10": 1.82, "optB88-vdW": 1.78, "RPBE": 1.74}, {"member": "O*, 12 in the cell, or 10.7 a nm²", "note": "Its own record lists doubts. ", "rev-vdW-DF2": 0.69, "r²SCAN+rVV10": 0.84, "optB88-vdW": 0.81, "RPBE": 0.83}], "agreement": {"margin": 0.05, "all methods but RPBE": {"on_each_member's_sign": {"agree": 2, "disagree": 0}, "on_each_pair's_order": {"agree": 1, "disagree": 0}}, "all methods": {"on_each_member's_sign": {"agree": 2, "disagree": 0}, "on_each_pair's_order": {"agree": 1, "disagree": 0}}, "r²SCAN+rVV10 against rev-vdW-DF2": {"on_each_member's_sign": {"agree": 2, "disagree": 0}, "on_each_pair's_order": {"agree": 1, "disagree": 0}, "mean_difference": 0.095, "mean_absolute_difference_as_percent_of_the_mean_size": 7.7, "mean_absolute_difference_in_changes_between_members_as_percent_of_their_mean_size": 10.1}, "optB88-vdW against rev-vdW-DF2": {"on_each_member's_sign": {"agree": 2, "disagree": 0}, "on_each_pair's_order": {"agree": 1, "disagree": 0}, "mean_difference": 0.06, "mean_absolute_difference_as_percent_of_the_mean_size": 4.9, "mean_absolute_difference_in_changes_between_members_as_percent_of_their_mean_size": 11.0}, "RPBE against rev-vdW-DF2": {"on_each_member's_sign": {"agree": 2, "disagree": 0}, "on_each_pair's_order": {"agree": 1, "disagree": 0}, "mean_difference": 0.05, "mean_absolute_difference_as_percent_of_the_mean_size": 7.3, "mean_absolute_difference_in_changes_between_members_as_percent_of_their_mean_size": 16.5}}}]}